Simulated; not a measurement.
{"formula": "LaPaGe2O8", "space_group": "I-4m2", "property": "effective masses", "method": {"name": "r²SCAN without spin–orbit coupling or phonons, as the bare bands' conductivity masses, averaged over each edge's carriers at 300 K", "program": "The DFT code and BoltzTraP2 26.3.1"}, "notes": ["A carrier's mass is the harmonic mean over directions.", "The distance to the next band is the least at one k-point, among the states within 0.1 eV of the edge.", "Values are capped at 50 mₑ. A heavier mass is only rough, and the interpolation's noise can make it far too light.", "In reality an actinide's 5f bands are much changed by spin–orbit coupling and by correlation, which are left out, so the figures for any edge that is made of them are only a rough guide.", "Coordinates of k are in the reciprocal axes of the conventional cell.", "The remaining notes are on the crystal's structure and ground state.", "Few compounds of Pa have been made, so a missing competing phase is likelier than usual.", "Where empty 5f levels set the gap, that in r²SCAN can be far narrower than a hybrid functional's, and we haven't tested it against measurement.", "With spin–orbit coupling a gap in r²SCAN is usually too narrow, so it needn't be nearer the real one than the gap without."], "caution": "Some of these results are doubtful; see the notes after them.", "values": {"electron_mass_mₑ": 32, "electron_masses_by_direction_mₑ": {"in the ab plane": "over 50", "along c": 15}, "electron_density_of_states_mass_mₑ": 31, "effective_density_of_conduction_states_at_300_K_per_cm3": 4.2e+21, "conduction_bottom_at": "zone-boundary point k = (0.5, 0.5, 0.5)", "distance_to_the_next_conduction_band_eV": 0.01, "hole_mass_mₑ": 1.1, "hole_masses_by_direction_mₑ": {"in the ab plane": 0.74, "along c": 7.7}, "hole_density_of_states_mass_mₑ": 4.9, "effective_density_of_valence_states_at_300_K_per_cm3": 2.7e+20, "valence_top_at": "zone-boundary point k = (1, 0, 0)", "distance_to_the_next_valence_band_eV": 0.0}, "structure": {"cell": {"a": 7.208, "c": 6.471}, "sites": [["La", "2a", 0, 0, 0], ["Pa", "2c", 0, 0.5, 0.25], ["Ge", "2b", 0, 0, 0.5], ["Ge", "2d", 0, 0.5, 0.75], ["O", "8i", 0.1925, 0, 0.6685], ["O", "8i", 0.3261, 0, 0.0612]], "relaxed_in": "r²SCAN", "starting_structure": "a calculated one from the Alexandria database"}, "ground_state": {"method": "r²SCAN", "program": "dft", "energy_above_hull_meV_per_atom": 54, "magnetic_order": "none"}, "notes_on_the_results": {"notes": ["Electrons, whose edge lies at the zone-boundary point k = (0.5, 0.5, 0.5): 75 mₑ in the ab plane and 15.1 along c, with a harmonic mean of 32.2. Their density-of-states mass, with all bands and valleys, is 30.6 mₑ. At the edge's own wavevector, the next band lies 0.10 eV higher. Among the states within 0.1 eV of the edge, that vertical distance falls to about 0.01 eV.", "Two bands meet at the valence top, to within 5 meV.", "HSE06 puts the conduction bottom at zone-boundary point k = (0.5, 0, 0.5), so the electrons' masses may differ from these."], "on_the_method": {"known_error": "We have no test on bands as narrow as its electrons', whose masses depend strongly on the functional, and whose real carriers often hop as small polarons."}}, "run_times": {"this_property": ["r²SCAN single point with band energies, 2 runs (12 atoms, 4×4×4 k-mesh): 10 s (bands at 1 k-point) and 15 s (bands at 40 k-points) on 4 vCPUs (Intel Xeon).", "r²SCAN single point with band energies, 5 runs (12 atoms, 4×4×4 k-mesh): from 6 s (bands at 257 k-points) to 44 s (bands at 239 k-points) on 16 vCPUs, summing to 89 s.", "BoltzTraP2, band interpolation and Boltzmann transport (12 atoms, 11 bands, 751 irreducible k-points): 30 s on 4 vCPUs (Intel Xeon).", "Together these used 27 vCPU-minutes."]}}